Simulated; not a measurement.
{"formula": "Na4Y3ScS8", "space_group": "R-3m", "property": "spin–orbit splittings at the band edges", "method": {"name": "r²SCAN with spin–orbit coupling", "program": "dft", "known_error": "In our tests on 11 semiconductors with no atom heavier than tellurium, r²SCAN's split-off energies were typically 5% under the measured ones (in Carrier and Wei, arXiv:cond-mat/0403409), while its gaps are usually too narrow, and its spin splittings have had only one test against measurement (Sakano et al., arXiv:1205.3005)."}, "notes": ["The bands, and so the gap, were made self-consistent with spin–orbit coupling, with no atom moved.", "The crystal has an inversion, which with time reversal keeps every level twofold, so no band's spins are split.", "The remaining notes are on the crystal's structure and ground state.", "The gap in r²SCAN is typically 20 to 30% too narrow, by our tests."], "structure": {"cell": {"a": 7.849, "c": 19.829}, "sites": [["Na", "3a", 0, 0, 0], ["Na", "9e", 0.5, 0, 0], ["Y", "9d", 0.5, 0, 0.5], ["Sc", "3b", 0, 0, 0.5], ["S", "6c", 0, 0, 0.2434], ["S", "18h", 0.1611, 0.8389, 0.5746]], "relaxed_in": "r²SCAN", "starting_structure": "a calculated one from the Alexandria database"}, "values": {"r²SCAN_gap_without_the_coupling_eV": 2.44, "r²SCAN_gap_with_the_coupling_eV": 2.4, "valence_top_at": "Γ", "conduction_bottom_at": "Γ", "valence_split_off_energy_eV": 0.1, "valence_spin_splitting_meV": 0, "valence_spin_splitting_coefficient_α_eV_Å": 0, "conduction_spin_splitting_meV": 0, "conduction_spin_splitting_coefficient_α_eV_Å": 0}, "ground_state": {"method": "r²SCAN", "program": "dft", "energy_above_hull_meV_per_atom": 9, "magnetic_order": "none"}, "notes_on_the_results": {"notes": ["Without the coupling, the valence edge at Γ has three levels within 174 meV. With it, the second pair of levels there lies 58 meV lower than the first, and the third 223 meV lower. That fits one threefold level which the crystal field has split, with a split-off energy of 103 meV, though the levels' orbitals weren't examined.", "Without the coupling, the conduction edge at Γ has three levels within 78 meV. With it, the second pair of levels there lies 77 meV higher than the first, and the third 79 meV higher. The closest fit to one threefold level has a split-off energy of 3.5 meV. That doesn't count as a value, since unrelated levels can fit so small an energy by chance."]}, "run_times": {"this_property": ["r²SCAN+SOC single point with band energies (16 atoms, 3×3×3 k-mesh, with a search for the band edges over many further k-points): 7 s on 16 vCPUs (AMD EPYC)."]}}